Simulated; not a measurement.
{"material": "amorphous Hf₇₈Ta₂₂ oxide", "nominal_atomic_percent": {"Hf": 25.08, "O": 67.85, "Ta": 7.07}, "how_its_cells_were_made": "The learned potential PET-MAD-S 1.6 cooled 6 melts of about 100 atoms (starting temperature 4300 to 4500 K) at 95 to 99 K/ps, with its pressure corrected to DFT's, to 45% of their starting temperature, and then to 300 K in a few ps. VASP, in r²SCAN+rVV10 without spin, then relaxed each glass's atoms and volume at 0 K. Springs kept the hot anions from pairing. So fast a quench leaves more disorder than a real glass has, and the composition may really crystallise or unmix.", "cell": "Number 2 of 6. One cell's values scatter about the glass's.", "atoms_in_the_cell": {"Hf": 26, "O": 67, "Ta": 6}, "structure": {"method": "A learned potential's quench, last relaxed in r²SCAN+rVV10 by our DFT code.", "cubic_cell_side_angstrom": 10.714, "positions_angstrom": {"Hf": [[5.98, 5.38, 8.86], [5.06, 8.53, 8.74], [7.49, 0.9, 0.9], [2.73, 6.47, 0.11], [3.29, 3.57, 9.16], [3.74, 0.41, 10.58], [0.43, 3.97, 0.5], [10.71, 1.63, 3.17], [5.45, 2.93, 6.3], [1.7, 3.33, 5.93], [0.89, 0.85, 8.94], [8.7, 1.28, 5.92], [3.71, 1.04, 4.4], [0.19, 9.15, 0.33], [6.93, 6.65, 6.18], [3.67, 7.97, 5.35], [0.02, 6.94, 5.31], [8.89, 3.17, 9.09], [7.53, 8.14, 0.54], [0.94, 10.58, 6.0], [1.53, 7.99, 7.95], [8.24, 4.19, 4.93], [2.24, 5.45, 3.19], [6.08, 10.1, 6.04], [8.25, 10.29, 8.66], [8.99, 9.67, 3.35]], "O": [[8.06, 1.45, 9.7], [5.17, 10.29, 4.14], [1.9, 8.2, 1.23], [6.8, 2.77, 1.33], [6.63, 5.61, 4.29], [3.71, 6.26, 1.83], [4.42, 9.17, 0.62], [2.76, 1.64, 9.13], [3.98, 8.29, 3.2], [3.88, 6.04, 4.44], [9.31, 8.72, 1.46], [10.06, 10.5, 9.86], [7.19, 0.72, 7.22], [7.11, 2.49, 5.16], [0.62, 7.51, 9.82], [5.8, 7.86, 4.97], [9.99, 4.92, 9.61], [3.27, 10.67, 2.47], [7.18, 9.89, 2.19], [0.1, 2.56, 9.61], [6.17, 7.27, 9.92], [2.52, 9.79, 4.87], [1.09, 1.68, 6.95], [2.34, 7.04, 6.45], [3.97, 2.54, 0.32], [5.08, 3.5, 8.19], [4.78, 1.0, 6.14], [0.96, 2.67, 1.85], [1.08, 5.6, 1.57], [1.61, 7.48, 3.88], [0.51, 10.12, 2.54], [0.31, 8.69, 6.24], [1.03, 4.96, 4.79], [4.76, 10.46, 9.1], [6.96, 8.88, 7.53], [6.65, 4.65, 6.52], [3.19, 7.7, 9.19], [7.31, 4.24, 9.86], [1.7, 9.97, 7.85], [10.12, 0.19, 4.68], [9.79, 0.22, 7.36], [8.93, 5.94, 5.63], [7.93, 6.24, 8.09], [6.18, 7.74, 2.1], [5.85, 4.89, 1.95], [9.55, 7.99, 4.12], [4.38, 9.08, 6.83], [2.28, 4.12, 7.55], [5.32, 6.7, 7.44], [9.06, 0.9, 2.22], [3.34, 3.88, 2.66], [8.52, 4.59, 2.97], [1.76, 10.5, 10.59], [9.19, 3.38, 0.72], [8.34, 6.24, 0.56], [8.91, 3.04, 7.11], [5.06, 2.12, 3.43], [1.94, 4.73, 10.13], [9.75, 2.74, 4.59], [10.63, 6.64, 7.49], [5.42, 0.7, 1.26], [1.68, 1.54, 4.47], [7.16, 9.94, 10.36], [8.89, 8.32, 9.55], [7.76, 10.31, 4.91], [3.63, 3.08, 5.41], [4.32, 5.28, 9.97]], "Ta": [[2.11, 9.1, 2.85], [4.88, 3.08, 1.88], [5.3, 6.42, 3.18], [7.81, 4.54, 1.27], [9.51, 6.59, 8.98], [5.22, 9.64, 2.27]]}}, "density": {"method": "The volume that VASP's r²SCAN+rVV10 gave after the learned potential's quench.", "known_error": "It was 4% from the measured density (root mean square) in 45 oxide glasses and dense films.", "g_per_cm3": 9.18}, "thermal_conductivity": {"method": "Calculated by the harmonic theory of Allen and Feldman, in r²SCAN+rVV10 without spin, by our plane-wave PAW DFT code. That relaxed the cell's atoms again at its volume, to 0.003 eV/Å, and found its force constants by perturbation theory, at 500 eV and Γ. They were interpolated to 4×4×4 wavevectors, with the long-ranged forces of the Born charges. A mode's diffusivity sums its couplings to the others by the heat flux, and we gave that sum's delta function a Gaussian's standard deviation of 1.2 meV, which is four spacings of the lower half of the modes. The modes have Bose–Einstein statistics, and the structure is frozen at every temperature. Anharmonicity, the long free paths of sound waves, any electrons' heat and a film's interfaces are left out.", "known_error": "It usually reads low, and it failed its check on films. For about 55 bulk oxide glasses at room temperature, it gave a median 0.8 of the measured value, and 0.65 to 1.1 for eight in ten. About a quarter of those were measured as diffusivities, which we multiplied by our own heat capacities. For 19 oxide and nitride films the median was 0.8 too, but that range was 0.5 to 1.6, and it predicted the changes between one laboratory's films no better than assuming none. In–Zn and In–Ga–Zn oxides read 0.45 to 0.75, and no oxide of Hf or Zr could be checked. Other temperatures are nearly unchecked, and the cold values can be much lower still, as Si₃N₄'s was at 100 K.", "cautions": ["Some of these results are doubtful; see the notes after them."], "at_300_k_w_per_m_k": 0.849, "along_x_y_and_z_at_300_k_w_per_m_k": [0.83, 0.875, 0.842], "by_temperature_w_per_m_k": {"100 K": 0.418, "150 K": 0.572, "200 K": 0.692, "250 K": 0.782, "300 K": 0.849, "400 K": 0.934, "500 K": 0.983, "600 K": 1.01}, "notes_on_the_results": {"cautions": ["In this cell, some interpolated modes away from Γ are imaginary, and are left out."]}}, "dielectric_response": {"method": "Perturbation theory in r²SCAN+rVV10 by our DFT code, on a shifted 2×2×2 mesh, with the ions' part from the harmonic modes at Γ. One soft mode can dominate that part in a cell.", "known_error": "These weren't themselves checked against measurements. In 356 oxide cells both constants were a median 2% above those of a method in VASP, whose static constant erred by about 25% against measured oxides. That one was 1.6 to 1.8 times too high for five of nine films with much La or Zr, and only 0.4 to 0.6 of the four highest measured constants, those of Nb₂O₅, SrTa₂O₆, LaLuO₃ and a bismuth borate.", "electronic_dielectric_constant": 4.41, "static_dielectric_constant": 21.3, "mean_born_charges_e": {"Hf": 5.09, "O": -2.5, "Ta": 5.81}}, "run_times": ["r²SCAN+rVV10 relaxation, perturbation theory with a field and Allen–Feldman sums in our DFT code (99 atoms): 730 s on 16 vCPUs (AMD EPYC)."]}